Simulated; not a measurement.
{"formula": "C6H12N2S2", "space_group": "P2_1/c", "property": "electric field gradients and quadrupole couplings", "method": {"name": "r²SCAN+rVV10", "program": "dft", "known_error": "In our tests on 74 crystals, 83 quadrupole couplings of various elements lay typically 10% from the measured ones, and within 25% four times in five, though small ones can be far off."}, "notes": ["The gradients are for atoms at rest. Vzz is the tensor's principal value of largest size. A coupling is the size of eQVzz/h, for the isotope's tabulated quadrupole moment Q (Stone, IAEA, INDC(NDS)-0833, 2021). A site's number counts its element's sites in the structure's order.", "Our tests had no ²H, and no ¹⁴N in a molecule. Where water or a CH₃, NH₃ or NH₄ group turns, a measured coupling is an average, and can be far smaller.", "The remaining notes are on the crystal's structure and ground state.", "In a crystal of molecules, the gap in r²SCAN+rVV10 was typically 35 to 45% narrower than by G₀W₀ in our tests."], "structure": {"cell": {"a": 9.479, "b": 4.847, "c": 10.156, "beta": 123.11}, "sites": [["C", "4e", 0.0391, 0.1056, 0.0662], ["C", "4e", 0.2405, 0.6196, 0.8036], ["C", "4e", 0.3609, 0.09, 0.3035], ["H", "4e", 0.0422, 0.7128, 0.9695], ["H", "4e", 0.0599, 0.1571, 0.2724], ["H", "4e", 0.2433, 0.6889, 0.248], ["H", "4e", 0.2728, 0.6673, 0.9221], ["H", "4e", 0.3859, 0.2617, 0.3834], ["H", "4e", 0.48, -0.0019, 0.3333], ["N", "4e", 0.071, 0.5016, 0.712], ["S", "4e", 0.2488, 0.2096, 0.1013]], "relaxed_in": "r²SCAN+rVV10", "starting_structure": "a measured one from the Crystallography Open Database"}, "values": {"sites": {"C1": {"Vzz_1e21_V_per_m2": 2.69, "asymmetry": 0.69}, "C2": {"Vzz_1e21_V_per_m2": 2.45, "asymmetry": 0.6}, "C3": {"Vzz_1e21_V_per_m2": 2.57, "asymmetry": 0.22}, "H1": {"Vzz_1e21_V_per_m2": 2.64, "asymmetry": 0.04, "isotope": "2H", "quadrupole_coupling_size_MHz": 0.182, "highest_NQR_line_MHz": 0.138}, "H2": {"Vzz_1e21_V_per_m2": 3.1, "asymmetry": 0.16, "isotope": "2H", "quadrupole_coupling_size_MHz": 0.214, "highest_NQR_line_MHz": 0.169}, "H3": {"Vzz_1e21_V_per_m2": 2.61, "asymmetry": 0.05, "isotope": "2H", "quadrupole_coupling_size_MHz": 0.18, "highest_NQR_line_MHz": 0.137}, "H4": {"Vzz_1e21_V_per_m2": 2.7, "asymmetry": 0.06, "isotope": "2H", "quadrupole_coupling_size_MHz": 0.187, "highest_NQR_line_MHz": 0.143}, "H5": {"Vzz_1e21_V_per_m2": 2.71, "asymmetry": 0.02, "isotope": "2H", "quadrupole_coupling_size_MHz": 0.187, "highest_NQR_line_MHz": 0.141}, "H6": {"Vzz_1e21_V_per_m2": 2.75, "asymmetry": 0.02, "isotope": "2H", "quadrupole_coupling_size_MHz": 0.19, "highest_NQR_line_MHz": 0.143}, "N": {"Vzz_1e21_V_per_m2": -9.37, "asymmetry": 0.33, "Vzz_axis": "at 65° to the line to its nearest atom, an H", "isotope": "14N", "quadrupole_coupling_size_MHz": 4.63, "highest_NQR_line_MHz": 3.85}, "S": {"Vzz_1e21_V_per_m2": -25.0, "asymmetry": 0.63, "isotope": "33S", "quadrupole_coupling_size_MHz": 41.9, "highest_NQR_line_MHz": 22.3}}}, "ground_state": {"method": "r²SCAN+rVV10", "program": "dft", "energy_above_hull_meV_per_atom": 147, "magnetic_order": "none"}, "notes_on_the_results": {"notes": ["By Löwdin's projections, N's p orbital along the axis of Vzz holds 1.68 electrons, and the two across it 1.19 each on average. These counts move charge from anions to cations, so they compare only between sites with like neighbours, and to about 0.03 electron. In our tests such counts followed large changes of a gradient, but not always those of about 10%.", "The remaining notes are on the crystal's structure and ground state.", "Its volume ends 6% smaller than in the measured structure from which it began. The calculation leaves out thermal and zero-point expansion.", "Another structure of this formula, in space group C2/c, made of separate C₆H₁₀N₂ and SH groups, lies 16 meV per atom below the crystal."]}, "run_times": {"this_property": ["r²SCAN+rVV10 single point with electric field gradients (44 atoms, 96 k-points): 10 s on 16 vCPUs (AMD EPYC).", "r²SCAN+rVV10 single point (44 atoms, 96 k-points): 14 s on 16 vCPUs (AMD EPYC).", "Together these used 6.4 vCPU-minutes."]}}